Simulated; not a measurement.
{"formula": "Zr2Zn3Al", "space_group": "Pmm2", "property": "plasma frequency and Fermi velocity", "method": {"name": "r²SCAN", "program": "The DFT code and BoltzTraP2 26.3.1", "known_error": "In our tests on 28 metals, its plasma frequencies missed the measured ones by 13% in the median and were mostly too high, most of all in the magnets Fe and FeSn, at 1.7 and 2.6 times the measured."}, "notes": ["BoltzTraP2 interpolated the bands from 336 irreducible k-points. The sums over the Fermi surface are at 300 K, without spin–orbit coupling. The plasma frequency is Drude's, unscreened. All electrons are taken to have one mean free path λ, which isn't calculated. Correlations that make electrons heavier are left out."], "structure": {"cell": {"a": 3.231, "b": 4.301, "c": 7.438}, "sites": [["Zr", "1a", 0, 0, 0], ["Zr", "1b", 0, 0.5, 0.4963], ["Zn", "1c", 0.5, 0, 0.3308], ["Zn", "1c", 0.5, 0, 0.662], ["Zn", "1d", 0.5, 0.5, 0.1673], ["Al", "1d", 0.5, 0.5, 0.8314]], "relaxed_in": "r²SCAN", "starting_structure": "a calculated one from the Alexandria database"}, "values": {"plasma_frequency_eV": 3.56, "rms_fermi_velocity_1e5_m_per_s": 4.24, "resistivity_times_mean_free_path_1e-16_ohm_m2": 16.9, "lowest_plasma_frequency_eV": 3.08, "highest_plasma_frequency_eV": 4.34, "resistivity_times_mean_free_path_along_best_axis_1e-16_ohm_m2": 11.5, "resistivity_times_mean_free_path_along_worst_axis_1e-16_ohm_m2": 22.3}, "ground_state": {"method": "r²SCAN", "program": "dft", "energy_above_hull_meV_per_atom": 12, "magnetic_order": "none"}, "notes_on_the_results": {"notes": ["The plasma frequency is 4.34 eV along a, 3.11 along c and 3.08 along b, with a root mean square of 3.56. On their own k-mesh, these sums have 0.46 states per eV and atom at the Fermi level.", "The resistivity times λ is 11.5 × 10⁻¹⁶ Ω m² along a, 21.9 along b and 22.3 along c, with a harmonic mean of 16.9."]}, "run_times": {"this_property": ["r²SCAN single point with band energies (6 atoms, 432 k-points, bands at 135 k-points): 26 s on 4 vCPUs (AMD EPYC).", "r²SCAN single point with band energies, 2 runs (6 atoms, 432 k-points): 10 s (bands at 336 k-points) and 13 s (bands at 320 k-points) on 16 vCPUs (AMD EPYC).", "BoltzTraP2, band interpolation and Boltzmann transport, 2 runs (6 atoms, 5 bands): 4 s (135 irreducible k-points) and 6 s (336 irreducible k-points) on 4 vCPUs (AMD EPYC).", "Together these used 8.5 vCPU-minutes."]}}